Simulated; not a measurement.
{"formula": "Ta2Nb3W", "space_group": "Cmmm", "property": "electric field gradients and quadrupole couplings", "method": {"name": "r²SCAN", "program": "dft", "known_error": "In our tests on 74 crystals, 83 quadrupole couplings of various elements lay typically 10% from the measured ones, and within 25% four times in five, though small ones can be far off."}, "notes": ["The gradients are for atoms at rest. Vzz is the tensor's principal value of largest size. A coupling is the size of eQVzz/h, for the isotope's tabulated quadrupole moment Q (Stone, IAEA, INDC(NDS)-0833, 2021). A site's number counts its element's sites in the structure's order.", "Spin–orbit coupling is left out, which can move the gradients at and beside Ta and W. In our tests it moved some heavy elements' by next to nothing, and Bi's in Bi₂Se₃ by over half."], "caution": "Some of these results are doubtful; see the notes after them.", "structure": {"cell": {"a": 4.628, "b": 13.885, "c": 6.58}, "sites": [["Ta", "2a", 0, 0, 0], ["Ta", "2d", 0, 0, 0.5], ["Ta", "4i", 0, 0.3337, 0], ["Nb", "4l", 0, 0.5, 0.2549], ["Nb", "8n", 0, 0.169, 0.2567], ["W", "4j", 0, 0.334, 0.5]], "relaxed_in": "r²SCAN", "starting_structure": "a calculated one from the Alexandria database"}, "values": {"sites": {"Ta1": {"Vzz_1e21_V_per_m2": null}, "Ta2": {"Vzz_1e21_V_per_m2": null}, "Ta3": {"Vzz_1e21_V_per_m2": null}, "Nb1": {"Vzz_1e21_V_per_m2": 2.01, "asymmetry": 0.53, "Vzz_axis": "along a", "isotope": "93Nb", "quadrupole_coupling_size_MHz": 15.5, "highest_NQR_line_MHz": 2.53}, "Nb2": {"Vzz_1e21_V_per_m2": 1.28, "asymmetry": 0.79, "Vzz_axis": "at 84° to its shortest bond (to W)", "isotope": "93Nb", "quadrupole_coupling_size_MHz": 9.91, "highest_NQR_line_MHz": 1.56}, "W": {"Vzz_1e21_V_per_m2": null}}}, "ground_state": {"method": "r²SCAN", "program": "dft", "energy_above_hull_meV_per_atom": 34, "magnetic_order": "none"}, "notes_on_the_results": {"notes": ["In 10²¹ V/m², Vzz comes out as +2.0 (asymmetry 0.74) at Ta1, −1.7 (asymmetry 0.33) at Ta2, +1.29 (asymmetry 0.44) at Ta3 and −2.31 (asymmetry 0.32) at W. That isn't given as a value, since it changes much with the k-points.", "At Nb1, a coarser mesh of k-points changes the gradient by 7%.", "At Nb2, a coarser mesh of k-points changes the gradient by 8%.", "By Löwdin's projections, Nb1's d orbitals hold 4.42 electrons, and dxy + dx²−y² − (dxz + dyz)/2 − dz² is −0.03, with z along the axis of Vzz; Nb2's d orbitals hold 4.39 electrons, and dxy + dx²−y² − (dxz + dyz)/2 − dz² is −0.04, with z along the axis of Vzz. These counts move charge from anions to cations, so they compare only between sites with like neighbours, and to about 0.03 electron. A positive imbalance makes Vzz more positive, but uneven p orbitals, which aren't counted, often outweigh it."]}, "run_times": {"this_property": ["r²SCAN single point with electric field gradients, 2 runs (12 atoms): 9 s (432 k-points) and 16 s (900 k-points) on 16 vCPUs (AMD EPYC).", "r²SCAN single point (12 atoms, 432 k-points): 14 s on 16 vCPUs (AMD EPYC).", "Together these used 10 vCPU-minutes."]}}